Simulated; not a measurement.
{"formula": "AgCuAs2O6", "space_group": "C2/c", "property": "band gap", "method": {"name": "HSE06, without phonons or spin–orbit coupling, but for the values that name the coupling", "program": "dft", "known_error": "In our tests on 80 compounds of Cu or Ag, HSE06 missed the measured gap by 0.35 eV on average, and was usually too narrow."}, "notes": ["The remaining notes are on the crystal's structure and ground state.", "r²SCAN binds monovalent Cu in oxides too weakly against divalent Cu and the metal, by about 0.1 eV for each Cu atom in our test against measurement. So it makes Cu₂O unstable against CuO and Cu, though the real one is stable."], "values": {"band_gap_eV": 1.37, "gap_type": "direct", "valence_top_at": "Γ", "conduction_bottom_at": "Γ", "least_direct_gap_eV": 1.37, "band_gap_with_spin_orbit_eV": 1.35}, "structure": {"cell": {"a": 10.716, "b": 10.468, "c": 5.182, "beta": 106.85}, "sites": [["Ag", "4e", 0, 0.0991, 0.25], ["Cu", "4e", 0, 0.7402, 0.25], ["As", "8f", 0.2007, 0.4125, 0.2078], ["O", "8f", 0.1198, 0.2787, 0.0983], ["O", "8f", 0.1382, 0.0901, 0.6966], ["O", "8f", 0.1404, 0.4618, 0.4753]], "relaxed_in": "r²SCAN", "starting_structure": "a calculated one from the Alexandria database"}, "ground_state": {"method": "r²SCAN", "program": "dft", "energy_above_hull_meV_per_atom": 97, "band_gap_eV": 0.35, "magnetic_order": "none"}, "notes_on_the_results": {"notes": ["The gap with spin–orbit coupling is HSE06's, less the 0.02 eV that the coupling takes from the gap in r²SCAN on this structure."]}, "run_times": {"this_property": ["HSE06 single point with band energies (20 atoms, 75 k-points, bands at 6 k-points): 45 s on 16 vCPUs (AMD EPYC).", "r²SCAN+SOC single point with band energies (20 atoms, 75 k-points, with a search for the band edges over many further k-points): 27 s on 16 vCPUs (AMD EPYC).", "Together these used 19 vCPU-minutes.", "Of these, the runs added for a study of the band edges with spin–orbit coupling (methods run: r²SCAN+SOC) used 7.2 vCPU-minutes.", "A calculation may also rest on runs that weren't added for it."]}}